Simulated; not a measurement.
{"formula": "BaPbSi2O6", "space_group": "Cmcm", "property": "Bader charges", "method": {"name": "r²SCAN, with Bader's analysis of the density", "program": "our DFT code", "known_error": "In our tests on over 100 crystals, our DFT code's and VASP's mean charges of an element differed by 0.01 e in the median, and by about 0.3 e at most, in perchlorates, where our DFT code's match a calculation with all the electrons."}, "notes": ["Sites are numbered by element in the order of the structure's list, and are given only where an element's atoms differ by 0.05 e or more.", "A Bader charge is not an oxidation state: in a salt it's usually smaller, and in an alloy it also counts how the atoms share the space.", "Our own script averages the atoms' charges, and gives any maximum of the density on a bond between two like atoms of a non-metal or metalloid to those atoms.", "The values leave out spin–orbit coupling.", "The remaining notes are on the crystal's structure and ground state.", "The gap in r²SCAN is typically 20 to 30% too narrow, by our tests.", "With spin–orbit coupling a gap in r²SCAN is usually too narrow, so it needn't be nearer the real one than the gap without."], "structure": {"cell": {"a": 5.527, "b": 15.481, "c": 7.326}, "sites": [["Ba", "4c", 0, 0.281, 0.25], ["Pb", "4c", 0, 0.5743, 0.25], ["Si", "8f", 0, 0.1043, 0.5298], ["O", "4a", 0, 0, 0], ["O", "4c", 0, 0.876, 0.25], ["O", "16h", 0.2422, 0.1476, 0.0504]], "relaxed_in": "r²SCAN", "starting_structure": "a measured one from the Crystallography Open Database"}, "values": {"mean_charges_e": {"Ba": 1.67, "Pb": 1.38, "Si": 3.33, "O": -1.62}, "charges_of_unlike_sites_e": {"O1": -1.72, "O2": -1.71, "O3": -1.57}, "mean_basin_volumes_Å3": {"Ba": 24.7, "Pb": 27.3, "Si": 2.8, "O": 16.5}}, "ground_state": {"method": "r²SCAN", "program": "our DFT code", "energy_above_hull_meV_per_atom": 0, "magnetic_order": "none"}, "run_times": {"this_property": ["Our DFT code, r²SCAN single point with Bader charges (20 atoms, 144 k-points): 38 s on 4 vCPUs (AMD EPYC)."]}}